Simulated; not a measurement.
{"formula": "Pb2OsO6", "space_group": "P2_1/c", "property": "Mössbauer parameters", "of": {"nucleus": "189Os"}, "method": {"name": "r²SCAN", "program": "dft", "known_error": "These runs use's own PAW data, which differ from the ground state's."}, "notes": ["The parameters are for atoms at rest. Velocities are for the γ ray of 36.2 keV. The coupling is eQVzz, for the ground level's tabulated quadrupole moment Q of +860 mb (Stone, IAEA, INDC(NDS)-0833, 2021).", "The isomer shift is against a source of ¹⁸⁹Ir, from the density at the nucleus by a straight line that is fitted to the measured shifts of 5 sites. So few sites, none of them in an alloy, make the known error itself unsure, and three of them are complex ions, which we calculated in salts of our own choice. We haven't compared this nucleus's calculated couplings with measured ones.", "Spin–orbit coupling is left out, which can move the gradients at and beside Pb and Os. In our tests it moved some heavy elements' by next to nothing, and Bi's in Bi₂Se₃ by over half.", "Where the asymmetry is near 1, the signs and Vzz's axis say little."], "caution": "The crystal's structure or ground state is in some doubt; see the notes after the results.", "structure": {"cell": {"a": 5.744, "b": 5.855, "c": 9.589, "beta": 119.63}, "sites": [["Pb", "4e", 0.3119, 0.0723, 0.7749], ["Os", "2a", 0, 0, 0], ["O", "4e", 0.0303, 0.0946, 0.1937], ["O", "4e", 0.224, 0.7449, 0.6015], ["O", "4e", 0.3078, 0.1737, 0.0459]], "relaxed_in": "r²SCAN", "starting_structure": "a calculated one from the Alexandria database"}, "values": {"sites": {"Os": {"isomer_shift_mm_per_s": -2.13, "quadrupole_coupling_mm_per_s": 2.66, "Vzz_1e21_V_per_m2": 3.74, "asymmetry": 0.85, "Vzz_axis": "towards a neighbouring O"}}}, "ground_state": {"method": "r²SCAN", "program": "dft", "energy_above_hull_meV_per_atom": 9, "magnetic_order": "none"}, "notes_on_the_results": {"notes": ["By Löwdin's projections in the DFT code, Os's d orbitals hold 5.47 electrons, and dxy + dx²−y² − (dxz + dyz)/2 − dz² is +0.12, with z along the axis of Vzz. These counts move charge from anions to cations, so they compare only between sites with like neighbours, and to about 0.03 electron. A positive imbalance makes Vzz more positive, but uneven p orbitals, which aren't counted, often outweigh it.", "The remaining notes are on the crystal's structure and ground state.", "The ground state's bands, in r²SCAN, touch or overlap only slightly, and that functional can close a real gap."]}, "run_times": {"this_property": ["r²SCAN single point with electric field gradients (18 atoms, 648 k-points): 1.8 min on 4 vCPUs (Intel Xeon).", "r²SCAN single point with electric field gradients on a coarser k-mesh as a check (18 atoms, 336 k-points): 71 s on 4 vCPUs (Intel Xeon).", "r²SCAN single point (18 atoms, 336 k-points): 26 s on 16 vCPUs (Intel Xeon).", "Together these used 19 vCPU-minutes."]}}